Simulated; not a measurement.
{"formula": "FeTiO3", "space_group": "Cc", "property": "orbital make-up of the electronic states", "method": {"name": "r²SCAN+U (U = 2.5 eV on Fe and 1.4 eV on Ti), with Löwdin's projections of the states", "program": "our DFT code", "known_error": "In our tests on eleven compounds of Cr to Ni, VASP's U, which acts on other orbitals than our DFT code's, gave the d states 1 to 9 points more of the valence edge, in one made the lowest empty state another band's, and moved the d states' centre up by up to 0.4 eV and the anion's p down by up to 0.6 in the five where those were compared, while another choice of orbitals often changes a share by 10 to 60% of itself."}, "notes": ["Our DFT code projects the states on free atoms' orbitals, made orthogonal by Löwdin's method, and our own script averages over energy, so counts and shares are approximate.", "A shell's centre is the mean energy of the middle 80% of its filled states, over all its element's atoms, and its marks are the means around their 10% and 90% points. Its count includes its share of the bonds, so a formally empty shell has one too.", "What a shell has below the lowest energy that is counted, as in the 2s bands of N, O and F, is left out, so its count can be short.", "Energies are from the valence-band top, and states are counted down to −12 eV. A shell may have gaps between its marks, so its centre is a mean and needn't be a level. Weight in a distant band can pull a mark far out, and the centre too.", "The U lowers the filled states of the shell that it acts on and raises the empty ones, so these figures depend on its size.", "The shares of the highest filled and the lowest empty state are means over any states that are degenerate with them. Those within 0.3 eV can differ, since a flatter band nearby can outweigh that state.", "The rest of the states lies in shells that aren't named, such as most elements' outer s, or in no orbital, as between the atoms. Most metals' empty p shells aren't projected on, so their neighbours' counts and shares take in part of that weight.", "The remaining notes are on the crystal's structure and ground state.", "The measured crystal that matches it was made under high pressure, and may be only metastable at normal pressure.", "A real form can lie above another if it is made at high pressure or temperature. DFT can also misrank two forms, as r²SCAN puts rutile above anatase, and hcp Co above bcc.", "In our tests on oxides, the gap in r²SCAN with a U missed measured ones by 0.5 eV on average, and was about as often too wide as too narrow.", "r²SCAN+U can choose the wrong magnetic order, or give one to a crystal that really has none.", "With a U, an order of the d orbitals can distort a crystal far more than it really does."], "caution": "The crystal's structure or ground state is in some doubt; see the notes after the results.", "structure": {"cell": {"a": 8.855, "b": 5.16, "c": 5.444, "beta": 122.16}, "sites": [["Fe", "4a", 0, 0.2461, 0], ["Ti", "4a", 0.2087, 0.2448, 0.6403], ["O", "4a", 0.1236, 0.4367, 0.833], ["O", "4a", 0.2498, 0.0687, 0.3311], ["O", "4a", 0.4432, 0.3692, 0.8179]], "relaxed_in": "r²SCAN+U (U = 2.5 eV on Fe and 1.4 eV on Ti)", "starting_structure": "a measured one from the Crystallography Open Database"}, "values": {"filled_shells": {"Fe 3d": {"electrons_per_atom": 6.1, "centre_eV": -3.53, "lower_mark_eV": -6.2, "upper_mark_eV": -0.4}, "Ti 3d": {"electrons_per_atom": 1.9, "centre_eV": -4.87, "lower_mark_eV": -6.5, "upper_mark_eV": -2.2}, "O 2p": {"electrons_per_atom": 5.0, "centre_eV": -4.29, "lower_mark_eV": -6.3, "upper_mark_eV": -2.2}}, "shares_within_0.3_eV_of_the_valence_band_top_percent": {"Fe 3d": 83, "O 2p": 11, "Ti 3d": 5, "the rest": 1}, "shares_within_0.3_eV_of_the_conduction_band_bottom_percent": {"Ti 3d": 83, "O 2p": 8, "Fe 3d": 7, "the rest": 3}, "shares_of_the_highest_filled_state_percent": {"Fe 3d": 86, "O 2p": 10, "Ti 3d": 3, "the rest": 1}, "shares_of_the_lowest_empty_state_percent": {"Ti 3d": 84, "Fe 3d": 8, "O 2p": 6, "the rest": 3}}, "ground_state": {"method": "r²SCAN+U", "program": "our DFT code", "energy_above_hull_meV_per_atom": 25, "magnetic_order": "antiferromagnetic"}, "notes_on_the_results": {"notes": ["The remaining notes are on the crystal's structure and ground state.", "The crystal's relaxation began in space group R3c with 10 atoms in the primitive cell, and didn't keep that symmetry.", "The crystal lies 25 meV per atom above another structure of this formula, one from the Materials Project in space group P-1.", "The electrons with a U may settle in several states, and this is the lowest that a search found in this cell."]}, "run_times": {"this_property": ["Our DFT code, r²SCAN+U single point with density of states (10 atoms, 6×6×6 k-mesh, 2,028-point k-mesh for the density of states, spin-polarised): 1.9 min on 16 vCPUs (AMD EPYC)."]}}